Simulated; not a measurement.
{"formula": "CaScSe2", "space_group": "R-3m", "property": "plasma frequency and Fermi velocity", "method": {"name": "r²SCAN", "program": "The DFT code and BoltzTraP2 26.3.1", "known_error": "In our tests on 28 metals, its plasma frequencies missed the measured ones by 13% in the median and were mostly too high, most of all in the magnets Fe and FeSn, at 1.7 and 2.6 times the measured."}, "notes": ["BoltzTraP2 interpolated the bands from 663 irreducible k-points. The sums over the Fermi surface are at 300 K, without spin–orbit coupling. The plasma frequency is Drude's, unscreened. All electrons are taken to have one mean free path λ, which isn't calculated. Correlations that make electrons heavier are left out."], "structure": {"cell": {"a": 3.981, "c": 19.925}, "sites": [["Ca", "3a", 0, 0, 0], ["Sc", "3b", 0, 0, 0.5], ["Se", "6c", 0, 0, 0.2442]], "relaxed_in": "r²SCAN", "starting_structure": "a calculated one from the Alexandria database"}, "values": {"plasma_frequency_eV": 3.94, "rms_fermi_velocity_1e5_m_per_s": 5.32, "resistivity_times_mean_free_path_1e-16_ohm_m2": 17.6, "lowest_plasma_frequency_eV": 3.17, "highest_plasma_frequency_eV": 4.27, "resistivity_times_mean_free_path_along_best_axis_1e-16_ohm_m2": 15.1, "resistivity_times_mean_free_path_along_worst_axis_1e-16_ohm_m2": 25.8}, "ground_state": {"method": "r²SCAN", "program": "dft", "energy_above_hull_meV_per_atom": 50, "magnetic_order": "none"}, "notes_on_the_results": {"notes": ["The plasma frequency is 4.27 eV in the ab plane and 3.17 along c, with a root mean square of 3.94. On their own k-mesh, these sums have 0.48 states per eV and atom at the Fermi level.", "The resistivity times λ is 15.1 × 10⁻¹⁶ Ω m² in the ab plane and 25.8 along c, with a harmonic mean of 17.6."]}, "run_times": {"this_property": ["r²SCAN single point with band energies, 4 runs (4 atoms, 500 k-points): from 6 s (bands at 98 k-points) to 29 s (bands at 320 k-points) on 4 vCPUs (Intel Xeon), summing to 69 s.", "r²SCAN single point with band energies (4 atoms, 500 k-points, bands at 663 k-points): 6 s on 16 vCPUs (Intel Xeon).", "BoltzTraP2, band interpolation and Boltzmann transport, 3 runs (4 atoms, 3 bands): from 4 s (98 irreducible k-points) to 6 s (663 irreducible k-points) on 4 vCPUs (AMD EPYC), summing to 15 s.", "Together these used 7.2 vCPU-minutes."]}}